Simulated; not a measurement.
{"material": "amorphous Be₀.₉Si₀.₁O₁.₁ on monolayer WS₂", "family": "amorphous insulators on monolayer channels", "design": {"channel": "WS2", "host": "Be", "guest": "Si", "share": 0.1, "nitrogen": 0}, "what": "one periodic stack of amorphous Be₀.₉Si₀.₁O₁.₁ and monolayer WS₂, with two interfaces", "formula": "Be68W12H8O88S24Si8", "method": "A stack is periodic, with one perfect trigonal prismatic sheet of 12 formula units between the two faces of a film of the insulator. The film was melted and quenched alone by the learned potential PET-MAD, with every mass set to 25 u, and four hydrogens on each face, which extra anions balance (two H₂O in an oxide). Restraints kept it within 21 Å, the anions apart, and each hydrogen on an anion near its face. That potential, with D3's dispersion, laid the sheet on the film and set the stack's height. Then r²SCAN+rVV10 relaxed its atoms for up to about eight steps at Γ, and r²SCAN at one other k-point lined up the sheet and the film's middle by the potentials at their atoms. The insulator's edges are medians over 6 cells of the glass alone, which PET-MAD quenched and r²SCAN relaxed. They are from PBE0 with 1/ε∞ of exact exchange, in one snapshot of PET-MAD's zero-point and 300 K vibrations. The sheet is cut from the 2H crystal, as r²SCAN+rVV10 relaxes that. Its edges are the free sheet's in HSE06, each moved as spin–orbit coupling moves r²SCAN's. The code is our DFT code, but for the crystal, the spin–orbit shifts and the glass's ε∞, which are VASP's.", "check_against_measurements": {"summary": "This method failed its check, against 20 barriers for holes by photoemission on MoS₂ and WS₂ of one or more layers. A change of insulator was 1.31 eV off (root mean square), where 0.5 was allowed and predicting no change gives 1.28. The values were 1.0 eV off, and the worst, one each of TiO₂ and ZnO, 2.5 eV. Three changes of channel on silica were 0.95 eV off, against 0.57. Six conduction edges by internal photoemission were from 0.4 eV too low to 1.4 eV too high. These figures are from before hydrogen was tethered to the anions in the melt. The channel's gap, which the barrier for electrons subtracts, is unchecked, as are the density, the permittivity and the bonds.", "properties": {}}, "caveats": ["The barriers rest on the dipoles of the film's faces, which the potential and the assumed amount of hydrogen set, and the standard errors leave that out. The potential feels no long-range field, and nothing keeps a film unpolarised. So a stack's barriers are for the film's middle, between faces whose own can differ by 2 eV. An insulator that is grown on a sheet may meet it quite differently, and its screening of the sheet's gap isn't included.", "A stack has a gap if r²SCAN gives it over 0.3 eV at its one k-point. The others are averaged in, and the mean is unsound if they are the majority.", "By our own rule, a cell is partly crystallised if its cations' strongest Bragg peak is over half a perfect crystal's. Glassy ones have 0.15 to 0.4 of it, and some lie between.", "The hybrid's gaps of these glasses can miss those of real films by about 2 eV either way. Silica's is 9.9 eV against a measured 8.9 (Afanas'ev and Stesmans, 2000).", "The quick quench leaves defects in some films, such as molecules of water, or silicon with under four anions."], "this_stack": {"electron_barrier_ev": 2.887, "hole_barrier_ev": 3.506, "r2scan_gap_at_one_k_point_ev": 2.461}, "mean_of_all_stacks": {"electron_barrier_ev": 3.267, "hole_barrier_ev": 3.126, "percent_with_a_gap": 100.0}, "partly_crystallised": false, "strongest_bragg_peak_of_the_cations": 0.168, "closest_pair_across_without_hydrogen": {"atoms": "S–Be", "angstrom": 2.57}, "hydrogens_on_no_anion": 0, "oxygens_with_two_or_more_hydrogens": 0, "silicons_with_under_four_anions": 0, "quench_ps": 15.9, "structure_from_learned_potential": {"lattice_angstrom": [[10.97, 0.0, 0.0], [-5.485, 9.5, 0.0], [0.0, 0.0, 24.374]], "sites_fractional": [["W", 0.1532, 0.6482, 0.0561], ["S", 0.8198, 0.3155, 0.9922], ["S", 0.8194, 0.315, 0.1208], ["W", 0.3203, 0.9817, 0.0555], ["S", 0.9865, 0.6482, 0.9922], ["S", 0.9875, 0.6504, 0.1201], ["W", 0.1531, 0.1491, 0.0553], ["S", 0.8191, 0.8155, 0.9923], ["S", 0.8216, 0.817, 0.1205], ["W", 0.3185, 0.4803, 0.0562], ["S", 0.9858, 0.1489, 0.9916], ["S", 0.9874, 0.149, 0.1198], ["W", 0.4859, 0.8154, 0.0565], ["S", 0.1524, 0.4811, 0.9926], ["S", 0.1531, 0.4822, 0.1204], ["W", 0.4865, 0.3153, 0.0561], ["S", 0.1532, 0.982, 0.9912], ["S", 0.1538, 0.9824, 0.1182], ["W", 0.6548, 0.6488, 0.0571], ["S", 0.3204, 0.316, 0.9916], ["S", 0.3187, 0.314, 0.1201], ["W", 0.82, 0.9825, 0.0564], ["S", 0.4888, 0.6488, 0.9939], ["S", 0.485, 0.6475, 0.1199], ["W", 0.6531, 0.1489, 0.0563], ["S", 0.3201, 0.8143, 0.9918], ["S", 0.3192, 0.8157, 0.12], ["W", 0.8197, 0.4816, 0.0565], ["S", 0.4869, 0.1489, 0.9918], ["S", 0.4853, 0.1478, 0.1199], ["W", 0.9863, 0.8155, 0.0556], ["S", 0.6537, 0.4828, 0.9926], ["S", 0.6531, 0.4817, 0.1207], ["W", 0.9856, 0.3149, 0.0564], ["S", 0.6527, 0.9816, 0.9925], ["S", 0.6521, 0.9812, 0.1202], ["O", 0.0854, 0.6027, 0.7434], ["O", 0.3252, 0.5912, 0.8902], ["O", 0.0617, 0.8221, 0.2733], ["Be", 0.8441, 0.8147, 0.6351], ["Be", 0.3277, 0.1991, 0.5404], ["O", 0.9144, 0.3719, 0.6264], ["Be", 0.4664, 0.5993, 0.5812], ["Be", 0.6784, 0.4381, 0.7142], ["O", 0.5806, 0.7365, 0.5471], ["O", 0.9014, 0.3215, 0.4847], ["O", 0.664, 0.662, 0.3804], ["Be", 0.4896, 0.7129, 0.7588], ["O", 0.8348, 0.8405, 0.2762], ["O", 0.6565, 0.3077, 0.6859], ["O", 0.6191, 0.2387, 0.4984], ["Be", 0.4924, 0.131, 0.3813], ["Be", 0.5577, 0.4233, 0.6002], ["Si", 0.3157, 0.4334, 0.4876], ["Be", 0.238, 0.5212, 0.5862], ["Be", 0.3867, 0.0479, 0.8089], ["O", 0.4538, 0.5624, 0.7973], ["Be", 0.7586, 0.2307, 0.3526], ["O", 0.3287, 0.4672, 0.5516], ["Be", 0.3255, 0.2024, 0.8327], ["O", 0.7048, 0.0629, 0.5232], ["O", 0.8031, 0.7192, 0.5811], ["O", 0.9927, 0.109, 0.3158], ["O", 0.8801, 0.3725, 0.3323], ["Be", 0.1352, 0.2961, 0.828], ["O", 0.0784, 0.2076, 0.6523], ["O", 0.9923, 0.3224, 0.7262], ["Be", 0.2159, 0.3469, 0.6699], ["Be", 0.7105, 0.8129, 0.3956], ["O", 0.2705, 0.9032, 0.769], ["O", 0.9725, 0.1367, 0.5196], ["Be", 0.9008, 0.5296, 0.3421], ["Be", 0.4362, 0.7155, 0.441], ["O", 0.0664, 0.7864, 0.6953], ["Be", 0.1036, 0.7663, 0.5784], ["O", 0.4628, 0.2819, 0.5745], ["O", 0.9023, 0.0358, 0.7274], ["O", 0.3606, 0.7154, 0.7922], ["O", 0.7112, 0.4358, 0.5909], ["Be", 0.247, 0.4745, 0.3103], ["O", 0.7509, 0.0885, 0.3657], ["Be", 0.1157, 0.9178, 0.6593], ["Be", 0.469, 0.1583, 0.4777], ["O", 0.156, 0.3909, 0.4661], ["O", 0.8057, 0.0407, 0.2335], ["O", 0.5903, 0.5154, 0.7225], ["Be", 0.5497, 0.1672, 0.661], ["O", 0.1208, 0.5279, 0.5483], ["Be", 0.9356, 0.8886, 0.4476], ["Si", 0.6464, 0.9955, 0.8023], ["O", 0.7414, 0.7632, 0.6838], ["Be", 0.7717, 0.8711, 0.7376], ["Si", 0.3229, 0.8544, 0.3801], ["O", 0.5381, 0.5414, 0.6193], ["Be", 0.0329, 0.0634, 0.6894], ["Be", 0.0472, 0.4602, 0.4882], ["O", 0.9876, 0.9536, 0.6361], ["O", 0.994, 0.1897, 0.4144], ["Si", 0.9107, 0.1729, 0.7599], ["O", 0.9822, 0.1861, 0.8182], ["O", 0.6273, 0.8652, 0.7625], ["Be", 0.0205, 0.3462, 0.66], ["O", 0.1881, 0.4648, 0.6489], ["Be", 0.9874, 0.2439, 0.4746], ["Be", 0.2482, 0.0155, 0.4514], ["O", 0.3215, 0.7086, 0.3904], ["Be", 0.0947, 0.1266, 0.4123], ["O", 0.1831, 0.0631, 0.7024], ["O", 0.7904, 0.5173, 0.3983], ["O", 0.9764, 0.6273, 0.5934], ["O", 0.3883, 0.1422, 0.4199], ["O", 0.297, 0.9872, 0.2238], ["O", 0.6319, 0.1791, 0.6038], ["Be", 0.6445, 0.3808, 0.3939], ["Be", 0.8262, 0.5897, 0.588], ["Be", 0.0904, 0.7463, 0.4587], ["Be", 0.6495, 0.9346, 0.2275], ["O", 0.0582, 0.0308, 0.2245], ["Be", 0.189, 0.7605, 0.7203], ["Si", 0.9195, 0.0084, 0.2613], ["O", 0.3556, 0.0972, 0.865], ["O", 0.3068, 0.7736, 0.6803], ["O", 0.7163, 0.99, 0.8603], ["O", 0.59, 0.8348, 0.4169], ["Be", 0.0856, 0.0959, 0.5121], ["O", 0.6035, 0.7697, 0.2296], ["O", 0.1029, 0.029, 0.4566], ["Be", 0.3082, 0.0281, 0.7261], ["O", 0.2246, 0.2518, 0.3841], ["Be", 0.137, 0.3363, 0.3998], ["Be", 0.8183, 0.0209, 0.515], ["O", 0.4147, 0.044, 0.6791], ["O", 0.1715, 0.79, 0.5213], ["Be", 0.3018, 0.933, 0.5509], ["Be", 0.8124, 0.6174, 0.4479], ["Be", 0.5815, 0.6216, 0.6745], ["Be", 0.4389, 0.4899, 0.7384], ["O", 0.3697, 0.7343, 0.4957], ["O", 0.2897, 0.8596, 0.315], ["Be", 0.5602, 0.5516, 0.4239], ["Be", 0.6016, 0.2795, 0.5605], ["O", 0.4267, 0.5582, 0.4467], ["Be", 0.617, 0.9716, 0.3916], ["O", 0.8678, 0.9258, 0.3965], ["O", 0.8225, 0.564, 0.7246], ["O", 0.3758, 0.6691, 0.6015], ["O", 0.5205, 0.4022, 0.4033], ["O", 0.3582, 0.6298, 0.2937], ["O", 0.8035, 0.7745, 0.7783], ["Be", 0.1759, 0.1975, 0.319], ["O", 0.3327, 0.2951, 0.4816], ["O", 0.2349, 0.3433, 0.2826], ["Be", 0.1269, 0.7572, 0.3099], ["Be", 0.08, 0.4691, 0.7586], ["Si", 0.7172, 0.7314, 0.5271], ["O", 0.7492, 0.1373, 0.7685], ["Be", 0.9775, 0.64, 0.7198], ["Be", 0.8996, 0.7485, 0.2808], ["Be", 0.8888, 0.0735, 0.3706], ["Be", 0.2891, 0.2064, 0.7312], ["O", 0.1524, 0.452, 0.3603], ["O", 0.1662, 0.4508, 0.8071], ["Be", 0.5947, 0.0488, 0.5675], ["Si", 0.3242, 0.5704, 0.8251], ["O", 0.4958, 0.9032, 0.2475], ["O", 0.4972, 0.9885, 0.8117], ["Be", 0.3501, 0.9052, 0.642], ["O", 0.3099, 0.3485, 0.7158], ["Be", 0.1477, 0.5847, 0.3881], ["O", 0.4818, 0.9863, 0.3869], ["O", 0.6852, 0.6034, 0.4843], ["Be", 0.0747, 0.1077, 0.6065], ["Be", 0.0017, 0.5022, 0.5906], ["O", 0.9504, 0.7519, 0.4547], ["O", 0.4419, 0.9234, 0.5763], ["Be", 0.7548, 0.3316, 0.6328], ["O", 0.4536, 0.6357, 0.7015], ["Be", 0.3434, 0.6594, 0.6646], ["Be", 0.7499, 0.2159, 0.4998], ["O", 0.8277, 0.6017, 0.305], ["Si", 0.1701, 0.9923, 0.2552], ["Be", 0.7486, 0.6044, 0.3547], ["O", 0.3731, 0.1672, 0.7726], ["O", 0.2316, 0.0965, 0.3063], ["O", 0.6316, 0.2502, 0.3666], ["Be", 0.7499, 0.6517, 0.7351], ["O", 0.8244, 0.8839, 0.5006], ["Be", 0.3741, 0.9302, 0.2573], ["O", 0.065, 0.6337, 0.3474], ["O", 0.0983, 0.5982, 0.4521], ["O", 0.2157, 0.8727, 0.4206], ["O", 0.3368, 0.0605, 0.5109], ["Be", 0.2107, 0.6725, 0.5047], ["Be", 0.37, 0.2801, 0.4161], ["O", 0.2105, 0.9012, 0.6096], ["Be", 0.4433, 0.7814, 0.5528], ["Be", 0.4709, 0.7508, 0.2577], ["O", 0.257, 0.2831, 0.8431], ["O", 0.1756, 0.1282, 0.5621], ["Be", 0.3675, 0.8534, 0.7885], ["H", 0.6833, 0.7662, 0.2472], ["H", 0.9732, 0.3824, 0.3316], ["H", 0.3561, 0.6741, 0.3292], ["H", 0.2903, 0.3496, 0.2513], ["H", 0.8175, 0.0553, 0.8615], ["H", 0.3788, 0.0909, 0.9024], ["H", 0.4075, 0.6098, 0.9111], ["H", 0.7844, 0.7667, 0.8168]]}, "structure_after_r2scan": {"lattice_angstrom": [[10.97, 0.0, 0.0], [-5.485, 9.5, 0.0], [0.0, 0.0, 24.374]], "sites_fractional": [["W", 0.1361, 0.5952, 0.0566], ["S", 0.8025, 0.2624, 0.9914], ["S", 0.803, 0.2617, 0.1207], ["W", 0.3025, 0.9283, 0.0567], ["S", 0.9695, 0.5947, 0.992], ["S", 0.9691, 0.5953, 0.1209], ["W", 0.1356, 0.095, 0.0558], ["S", 0.8017, 0.7611, 0.9923], ["S", 0.8045, 0.7633, 0.1215], ["W", 0.3016, 0.4271, 0.0569], ["S", 0.9685, 0.0947, 0.9912], ["S", 0.9697, 0.0965, 0.1195], ["W", 0.4683, 0.7616, 0.0575], ["S", 0.1363, 0.4287, 0.9921], ["S", 0.1347, 0.4275, 0.121], ["W", 0.4692, 0.2622, 0.0568], ["S", 0.1361, 0.928, 0.9916], ["S", 0.135, 0.9279, 0.1198], ["W", 0.6374, 0.5952, 0.0578], ["S", 0.303, 0.2622, 0.992], ["S", 0.3013, 0.2601, 0.1212], ["W", 0.8028, 0.9285, 0.0564], ["S", 0.4714, 0.595, 0.9945], ["S", 0.4679, 0.5934, 0.1215], ["W", 0.6367, 0.0962, 0.0559], ["S", 0.303, 0.7622, 0.9927], ["S", 0.3014, 0.7618, 0.1217], ["W", 0.8026, 0.4281, 0.0565], ["S", 0.4688, 0.0954, 0.9923], ["S", 0.4706, 0.0956, 0.1205], ["W", 0.969, 0.7616, 0.0561], ["S", 0.636, 0.4291, 0.9926], ["S", 0.6364, 0.4276, 0.1216], ["W", 0.9688, 0.2619, 0.0558], ["S", 0.6345, 0.9269, 0.9925], ["S", 0.6365, 0.9304, 0.1204], ["O", 0.0911, 0.6159, 0.7434], ["O", 0.3347, 0.6069, 0.8916], ["O", 0.0656, 0.8271, 0.2705], ["Be", 0.8494, 0.829, 0.6371], ["Be", 0.3319, 0.2113, 0.5404], ["O", 0.9173, 0.3862, 0.6265], ["Be", 0.4716, 0.6115, 0.5811], ["Be", 0.6834, 0.4519, 0.7146], ["O", 0.5856, 0.7482, 0.5469], ["O", 0.9051, 0.3334, 0.4845], ["O", 0.6658, 0.6744, 0.3783], ["Be", 0.4954, 0.7276, 0.7604], ["O", 0.8401, 0.8495, 0.2772], ["O", 0.6596, 0.3217, 0.6856], ["O", 0.623, 0.2516, 0.4979], ["Be", 0.4924, 0.1401, 0.3792], ["Be", 0.5617, 0.4363, 0.6005], ["Si", 0.3204, 0.4444, 0.4866], ["Be", 0.2422, 0.5329, 0.5863], ["Be", 0.391, 0.0621, 0.8096], ["O", 0.4599, 0.5781, 0.7981], ["Be", 0.7588, 0.24, 0.3511], ["O", 0.3346, 0.4807, 0.5505], ["Be", 0.3296, 0.2163, 0.8338], ["O", 0.708, 0.0743, 0.523], ["O", 0.8089, 0.7346, 0.584], ["O", 0.9939, 0.1192, 0.3148], ["O", 0.8827, 0.3821, 0.3324], ["Be", 0.1422, 0.3121, 0.8288], ["O", 0.0851, 0.218, 0.6534], ["O", 0.9982, 0.3365, 0.7268], ["Be", 0.2182, 0.3592, 0.6708], ["Be", 0.7142, 0.8248, 0.3959], ["O", 0.277, 0.9176, 0.7692], ["O", 0.9742, 0.1467, 0.5187], ["Be", 0.9043, 0.5389, 0.3417], ["Be", 0.4398, 0.7279, 0.4407], ["O", 0.0729, 0.8001, 0.6958], ["Be", 0.107, 0.7796, 0.5773], ["O", 0.4665, 0.2946, 0.5748], ["O", 0.9075, 0.0494, 0.7285], ["O", 0.3652, 0.7299, 0.7938], ["O", 0.7153, 0.449, 0.5908], ["Be", 0.2497, 0.4814, 0.3096], ["O", 0.7514, 0.0982, 0.3642], ["Be", 0.121, 0.9304, 0.6596], ["Be", 0.4728, 0.1715, 0.477], ["O", 0.1596, 0.4003, 0.4658], ["O", 0.8069, 0.0443, 0.2317], ["O", 0.5956, 0.5298, 0.7235], ["Be", 0.5537, 0.1812, 0.6605], ["O", 0.1253, 0.54, 0.548], ["Be", 0.9383, 0.8972, 0.4475], ["Si", 0.6523, 0.0113, 0.8042], ["O", 0.7456, 0.7785, 0.6854], ["Be", 0.7768, 0.8852, 0.7396], ["Si", 0.3249, 0.864, 0.379], ["O", 0.5422, 0.5544, 0.6202], ["Be", 0.0387, 0.0764, 0.6907], ["Be", 0.0519, 0.4711, 0.4879], ["O", 0.9939, 0.966, 0.6376], ["O", 0.9939, 0.1999, 0.4137], ["Si", 0.9167, 0.1869, 0.7609], ["O", 0.9897, 0.2015, 0.8188], ["O", 0.633, 0.88, 0.7648], ["Be", 0.0239, 0.3654, 0.661], ["O", 0.1891, 0.4748, 0.6482], ["Be", 0.9892, 0.2537, 0.4741], ["Be", 0.251, 0.0261, 0.451], ["O", 0.3246, 0.7192, 0.3902], ["Be", 0.0907, 0.1314, 0.4113], ["O", 0.1895, 0.077, 0.7037], ["O", 0.7879, 0.5254, 0.3987], ["O", 0.9805, 0.64, 0.5921], ["O", 0.3917, 0.153, 0.4192], ["O", 0.3035, 0.9995, 0.2241], ["O", 0.6354, 0.1922, 0.6032], ["Be", 0.6422, 0.391, 0.3899], ["Be", 0.83, 0.6034, 0.5871], ["Be", 0.0931, 0.7564, 0.4573], ["Be", 0.6515, 0.9354, 0.2258], ["O", 0.0624, 0.0391, 0.2246], ["Be", 0.1953, 0.7741, 0.7206], ["Si", 0.9223, 0.0159, 0.2607], ["O", 0.3545, 0.107, 0.8652], ["O", 0.3139, 0.7895, 0.6803], ["O", 0.7218, 0.0085, 0.8626], ["O", 0.5934, 0.8467, 0.4167], ["Be", 0.0869, 0.1054, 0.512], ["O", 0.6041, 0.7697, 0.2298], ["O", 0.1051, 0.039, 0.4566], ["Be", 0.3141, 0.0427, 0.7264], ["O", 0.2224, 0.2573, 0.3836], ["Be", 0.1383, 0.3442, 0.3992], ["Be", 0.8203, 0.0297, 0.5149], ["O", 0.4185, 0.0584, 0.6786], ["O", 0.176, 0.8025, 0.5204], ["Be", 0.3068, 0.9452, 0.5502], ["Be", 0.8133, 0.6229, 0.4503], ["Be", 0.5866, 0.6361, 0.6754], ["Be", 0.4437, 0.503, 0.7398], ["O", 0.3737, 0.7451, 0.4956], ["O", 0.2926, 0.8662, 0.3137], ["Be", 0.5427, 0.556, 0.4104], ["Be", 0.6057, 0.2931, 0.56], ["O", 0.4282, 0.5686, 0.444], ["Be", 0.6182, 0.9818, 0.3904], ["O", 0.8718, 0.9376, 0.3967], ["O", 0.8282, 0.5781, 0.7246], ["O", 0.3808, 0.6811, 0.6017], ["O", 0.5144, 0.4099, 0.3953], ["O", 0.3599, 0.6369, 0.2934], ["O", 0.8094, 0.7878, 0.7797], ["Be", 0.1767, 0.2039, 0.3184], ["O", 0.3404, 0.3081, 0.4802], ["O", 0.24, 0.3508, 0.2824], ["Be", 0.1301, 0.7635, 0.3081], ["Be", 0.0855, 0.4828, 0.7598], ["Si", 0.7232, 0.7416, 0.5288], ["O", 0.7557, 0.1521, 0.7698], ["Be", 0.9835, 0.6539, 0.7201], ["Be", 0.9044, 0.757, 0.2798], ["Be", 0.8896, 0.0843, 0.3694], ["Be", 0.2947, 0.2212, 0.7322], ["O", 0.1563, 0.4611, 0.3598], ["O", 0.1722, 0.4661, 0.808], ["Be", 0.5984, 0.0613, 0.5672], ["Si", 0.3302, 0.585, 0.8265], ["O", 0.4984, 0.9075, 0.2459], ["O", 0.5026, 0.0037, 0.8132], ["Be", 0.3549, 0.9196, 0.6417], ["O", 0.3139, 0.3631, 0.717], ["Be", 0.1518, 0.5941, 0.3877], ["O", 0.4836, 0.9964, 0.3856], ["O", 0.6976, 0.6104, 0.4906], ["Be", 0.0822, 0.1198, 0.6078], ["Be", 0.0053, 0.5147, 0.5898], ["O", 0.953, 0.7603, 0.4524], ["O", 0.4461, 0.9355, 0.5762], ["Be", 0.758, 0.3466, 0.6324], ["O", 0.4598, 0.6524, 0.7025], ["Be", 0.3553, 0.6799, 0.665], ["Be", 0.7533, 0.2276, 0.4993], ["O", 0.8322, 0.6116, 0.3054], ["Si", 0.1734, 0.9993, 0.255], ["Be", 0.7557, 0.6182, 0.3553], ["O", 0.3796, 0.1829, 0.7735], ["O", 0.2299, 0.0993, 0.3077], ["O", 0.6314, 0.2599, 0.364], ["Be", 0.7558, 0.6658, 0.7361], ["O", 0.8284, 0.893, 0.5004], ["Be", 0.3788, 0.9383, 0.2563], ["O", 0.0683, 0.6428, 0.3472], ["O", 0.1025, 0.6088, 0.4516], ["O", 0.2193, 0.8839, 0.4197], ["O", 0.3411, 0.0726, 0.5105], ["Be", 0.2147, 0.6841, 0.5045], ["Be", 0.3683, 0.2868, 0.414], ["O", 0.2143, 0.9141, 0.609], ["Be", 0.4483, 0.7933, 0.5525], ["Be", 0.4721, 0.7553, 0.2568], ["O", 0.2656, 0.3015, 0.844], ["O", 0.1791, 0.1409, 0.5616], ["Be", 0.3731, 0.8682, 0.7902], ["H", 0.6823, 0.766, 0.2483], ["H", 0.9755, 0.3909, 0.3319], ["H", 0.3569, 0.6823, 0.3284], ["H", 0.2958, 0.3577, 0.251], ["H", 0.8234, 0.0708, 0.8634], ["H", 0.3665, 0.0903, 0.9029], ["H", 0.4032, 0.5954, 0.9125], ["H", 0.792, 0.7793, 0.8183]]}, "definitions": "The barrier for holes is the channel's valence edge less the insulator's, and that for electrons is the insulator's conduction edge less the channel's. By our own rule, the glass's valence edge passes over one filled level for every 20 anions, which in oxides usually puts it 0.2 to 0.7 eV under the highest, and with nitrogen can put it further. Its conduction edge passes over up to as many empty levels that are spread over fewer than ten atoms.", "run_times": ["r²SCAN and HSE06 on the channel in our DFT code, 2 runs (3 to 12 atoms): 22 to 28 s each on 16 vCPUs (AMD EPYC, Intel Xeon).", "melt, quench and vibrations of the glass with PET-MAD, 6 runs (145 atoms): 2,583 to 5,007 s each on 4 vCPUs (AMD EPYC).", "r²SCAN relaxation of the glass in our DFT code, 6 runs (145 atoms): 66 to 202 s each on 16 vCPUs (AMD EPYC).", "levels of the glass in our DFT code, once with HSE06 and twice with dielectric-dependent PBE0, 6 runs (145 atoms): 202 to 421 s each on 16 vCPUs (AMD EPYC, Intel Xeon).", "melt and quench of the film with PET-MAD, 16 runs (172 atoms): 2,074 to 4,682 s each on 4 vCPUs (AMD EPYC).", "relaxation of the sheet on the film with PET-MAD and D3, 16 runs (208 atoms): 339 to 946 s each on 4 vCPUs (AMD EPYC).", "r²SCAN+rVV10 relaxation of the stack in our DFT code, 16 runs (208 atoms): 47 to 109 s each on 16 vCPUs (AMD EPYC, Intel Xeon)."]}